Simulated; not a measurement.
{"formula": "CaAgSF", "space_group": "P4/nmm", "property": "orbital make-up of the electronic states", "method": {"name": "r²SCAN, with Löwdin's projections of the states", "program": "our DFT code", "known_error": "In our tests on 61 crystals, our DFT code and VASP agreed within 0.05 eV on a centre and 1 point on a share nine times in ten, but another choice of orbitals often changes a share by 10 to 60% of itself, and typically moves a centre by 0.1 eV, or by 0.3 for an early metal's d and 0.7 for a metal's p."}, "notes": ["Our DFT code projects the states on free atoms' orbitals, made orthogonal by Löwdin's method, and our own script averages over energy, so counts and shares are approximate.", "A shell's centre is the mean energy of the middle 80% of its filled states, over all its element's atoms, and its marks are the means around their 10% and 90% points. Its count includes its share of the bonds, so a formally empty shell has one too.", "What a shell has below the lowest energy that is counted, as in the 2s bands of N, O and F, is left out, so its count can be short.", "Energies are from the valence-band top, and states are counted down to −12 eV. A shell may have gaps between its marks, so its centre is a mean and needn't be a level. Weight in a distant band can pull a mark far out, and the centre too.", "The shares of the highest filled and the lowest empty state are means over any states that are degenerate with them. Those within 0.3 eV can differ, since a flatter band nearby can outweigh that state.", "The empty d shell of Ca is projected on for the shares, and not for the counts.", "The d shell of Ca is wide enough to take in part of the neighbours' states, so its weight in the filled states can be too high.", "The remaining notes are on the crystal's structure and ground state.", "r²SCAN puts Cu's and Ag's filled d levels too high, so such a compound's gap is typically 0.6 to 1.1 eV too narrow, and can close."], "caution": "Some of these results are doubtful; see the notes after them.", "values": {"filled_shells": {"Ag 4d": {"electrons_per_atom": 9.8, "centre_eV": -3.53, "lower_mark_eV": -4.8, "upper_mark_eV": -1.5}, "S 3p": {"electrons_per_atom": 5.2, "centre_eV": -2.16, "lower_mark_eV": -4.7, "upper_mark_eV": -0.4}, "F 2p": {"electrons_per_atom": 5.8, "centre_eV": -5.28, "lower_mark_eV": -6.0, "upper_mark_eV": -4.5}}, "shares_within_0.3_eV_of_the_valence_band_top_percent": {"S 3p": 73, "Ag 4d": 19, "Ca 3d": 5, "F 2p": 1, "the rest": 2}, "shares_within_0.3_eV_of_the_conduction_band_bottom_percent": {"S 3p": 28, "Ca 3d": 2, "Ag 4d": 1, "F 2p": 1, "the rest": 69}, "shares_of_the_highest_filled_state_percent": {"S 3p": 77, "Ag 4d": 18, "Ca 3d": 3, "F 2p": 1, "the rest": 1}, "shares_of_the_lowest_empty_state_percent": {"S 3p": 23, "Ag 4d": 1, "Ca 3d": 1, "the rest": 74}}, "structure": {"origin_choice": 2, "cell": {"a": 3.913, "c": 8.941}, "sites": [["Ag", "2a", 0.75, 0.25, 0], ["Ca", "2c", 0.25, 0.25, 0.3554], ["S", "2c", 0.25, 0.25, 0.7931], ["F", "2b", 0.75, 0.25, 0.5]], "relaxed_in": "r²SCAN", "starting_structure": "a calculated one from the Alexandria database"}, "ground_state": {"method": "r²SCAN", "program": "our DFT code", "energy_above_hull_meV_per_atom": 39, "magnetic_order": "none"}, "notes_on_the_results": {"notes": ["The rest of the states lies in shells that aren't named, such as most elements' outer s, or in no orbital, as between the atoms. At the conduction-band bottom it is so large that the named shells are a poor description. Most metals' empty p shells aren't projected on, so their neighbours' counts and shares take in part of that weight."]}, "run_times": {"this_property": ["Our DFT code, r²SCAN single point with density of states, 2 runs (8 atoms, 147 k-points, 1,372-point k-mesh for the density of states): 7 to 8 s each on 16 vCPUs (AMD EPYC).", "Of these, the runs added for the analysis of the shells (methods run: r²SCAN) used 2.1 vCPU-minutes.", "Of these, the runs added for the analysis of the band edges (methods run: r²SCAN) used 1.9 vCPU-minutes.", "A calculation may also rest on runs that weren't added for it."]}}